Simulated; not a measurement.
{"formula": "TaNiPd6", "space_group": "I4/mmm", "property": "optical response and colour of a metal", "method": {"name": "r²SCAN", "program": "dft", "known_error": "In our tests on 21 metals, its reflectance near 633 nm missed the measured one by 4 percentage points in the median, but by 19 to 28 in copper, TiN and AuAl₂, and in an earlier test by 38 in VN."}, "notes": ["The spectrum is that of independent particles, without local fields or spin–orbit coupling. The free electrons' damping isn't calculated, but taken as 0.1 eV. The transitions between bands are smeared by 0.1 eV, and their lifetimes, which would smooth peaks and dips, are left out.", "A reflectance is a flat surface's at normal incidence, and the colour is that of its mirror reflection in daylight. They and ε are means over polarisations. The film is free-standing and has that mean ε, and the sunlight is AM1.5G. The sphere is far smaller than the wavelength, and a value for a range is a mean over photon energy.", "The lowest plasmon is taken as the first energy at which ε₁ rises through zero with an ε₂ under 2, or under 5 if that zero is sharp. The strongest peak of energy loss can lie far higher. Over 8 eV ε₁ often grazes zero, so the plasmon can be many eV wide, and another zero could have counted. Its energy hasn't been tested against measurement."], "structure": {"cell": {"a": 3.89, "c": 15.414}, "sites": [["Ta", "2a", 0, 0, 0], ["Ni", "2b", 0, 0, 0.5], ["Pd", "4e", 0, 0, 0.2522], ["Pd", "8g", 0, 0.5, 0.1175]], "relaxed_in": "r²SCAN", "starting_structure": "a calculated one from the Alexandria database"}, "values": {"unscreened_plasma_energy_of_free_electrons_eV": 3.98, "least_unscreened_plasma_energy_over_polarisations_eV": 3.68, "polarisation_of_plasmon_and_onset": "across c", "lowest_plasmon_eV": 8.7, "interband_onset_eV": null, "reflectance_percent": {"450 nm": 60, "550 nm": 65, "633 nm": 68, "650 nm": 67}, "permittivity_at_633_nm": {"ε1": -9.9, "ε2": 36}, "interband_ε2": {"0.5 eV": 46, "0.75 eV": 52, "1 eV": 56, "1.25 eV": 57, "1.5 eV": 43, "2 eV": 34, "3 eV": 16, "5 eV": 6.6}, "plasmonic_quality_−ε1/ε2_at_633_nm": 0.27, "colour_CIELAB": {"L*": 85, "a*": 1, "b*": 5, "C*": 5}, "sunlight_absorbed_by_an_opaque_piece_percent": 35, "daylight_through_a_10_nm_film_percent": 15, "width_of_hyperbolic_range_eV": 0.0, "absorption_of_a_small_sphere_in_water_um2_per_um3": {"400 to 700 nm": 12, "700 to 1350 nm": 2.9}, "mean_interband_ε2_from_800_to_2500_nm": 51}, "ground_state": {"method": "r²SCAN", "program": "dft", "energy_above_hull_meV_per_atom": 26, "magnetic_order": "none"}, "notes_on_the_results": {"notes": ["The free electrons' plasma energy is 3.98 eV (4.1 across c and 3.7 along c). The plasmon is given for light polarised across c, where the crystal conducts best. That polarisation's ε₁ first rises through zero at 0.56 eV, but with an ε₂ of 62 that is too damped to count as a plasmon. The lowest zero that is sharp, or has little loss, is the plasmon at 8.70 eV.", "Up to 8 eV, the mean ε₂ of the transitions between bands has a local peak of 60 at 1.1 eV. For light polarised across c, the ε₂ of the transitions between bands is already over 1 at 0.3 eV, the lowest energy that is looked at, so no onset is given. A clear window, in which it stays under 1 just above the plasmon, is looked for only where the plasmon lies under 5 eV.", "At 633 nm, depending on the polarisation, it reflects 69% across c and 65% along c, a contrast of 4 points.", "The absorption of a small sphere of it in water has no strong, clear peak between 0.5 and 5 eV, but rises to 81 μm² per μm³ by 5 eV. The sphere's plasmon needs ε₁ near −3.5 and a small ε₂.", "From 1.15 eV to 1.59 eV, ε₁ is negative for one polarisation and positive for another, and that is the widest of several such stretches. But to count as hyperbolic it has to be larger in size than ε₂ in both, and no such range is 0.05 eV wide. Within that stretch it comes nearest at 1.30 eV, where ε is −9.2 + 51i across c and 11 + 62i along c."]}, "run_times": {"this_property": ["r²SCAN single point with independent-particle optics (8 atoms, 512 k-points, 147 bands, k·p interpolation between the k-points): 2.2 min on 4 vCPUs (AMD EPYC)."]}}